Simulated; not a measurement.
{"series": "Wet etching by H₂SO₅, as an oxidant, with 3 further water molecules: Si–H, with H or GeH₃ on the centre", "what_changes": "the number of GeH₃ groups on the centre", "about": "These values are gathered from the members' own records, and the series may have further members that aren't given here. A pair of members is compared in the methods that have both. The methods disagree on it if two put it in opposite orders, each by more than any stated margin, and it's otherwise too close to tell if one is within that margin. Signs are counted likewise. A percentage is null where the mean size is within the margin. Agreement between methods doesn't show that they're right.", "quantities": [{"quantity": "the free-energy barrier at 25 °C, in kJ/mol, as the largest rise from the separate reactants, their complex or an intermediate", "methods_and_checks": ["Each cluster is a free molecule, whose name gives the bond that breaks after a dash, or as atoms 1 and 2 of its SMILES, and one step's rate isn't a film's etch rate. The functionals' values are def2-TZVPD single points by PySCF 2.15.1, in SMD water unless another continuum is named, on B3LYP-D4's structures, which a learned potential proposed, and with B3LYP-D4's vibrations. Any CCSD(T) is Psi4 1.11's DLPNO, with MP2's correction to the basis limit and ωB97M-V's solvation. The separate reactants are the cluster alone, and the etchant with its waters, each at 1 mol/L but for water, which is pure. Every method's barrier is along the path whose top is the lowest found by ωB97M-V, though it may start from a minimum beside that path, and every method's highest free energy is on that same path, which needn't be the lowest by the other methods. These calculations missed their check against measurements. ωB97M-V's barriers are 13 kJ/mol (17%) off on average for molecules in water, and order 49 of 53 clearly different pairs rightly, but its differences are about as far off as the measured ones are large. Against films' etch rates it's 27 kJ/mol (30%) off for Si, Ge and their compounds, and 44 (54%) too low for metals' oxides. It orders only 24 of 35 clear pairs of films rightly, and wrongly makes nitride faster than silica in dilute HF, and Ge slower than Si in H₂O₂.", "In our oxidations by peroxides, ωB97M-V is on average 14 kJ/mol (about 12% of the barrier) above CCSD(T) at 100 highest saddles whose O–O is over 1.7 Å, by up to 49, but on average level with it at 292 shorter ones. So a barrier with a long O–O is probably too high, and its choice between two mechanisms with unlike O–O lengths is unreliable.", "The products' complex is the lowest oxidised form that was found, which may lie further steps beyond the last saddle.", "The etchant's parts start together, and the cost of bringing them together from a dilute bath is left out."], "members": [{"member": "SiH₃–H", "note": "Oxidation in one step. Its zero leaves out the coming together of HSO₅⁻ and H₃O⁺ from a dilute bath, whose free energy is +20 kJ/mol by ωB97M-V at 1 mol/L, from three waters round each. Its record lists a doubt.", "ωB97M-V": 154.0, "PBE0-D3(BJ)": 122.3, "r²SCAN-D4": 88.0, "LC-ωPBE-D3(BJ)": 174.5, "CCSD(T)": 126.2, "ωB97M-V in C-PCM": 160.2}, {"member": "SiH₂(GeH₃)–H", "note": "Oxidation in one step. Its zero leaves out the coming together of HSO₅⁻ and H₃O⁺ from a dilute bath, whose free energy is +20 kJ/mol by ωB97M-V at 1 mol/L, from three waters round each. Its record lists a doubt.", "ωB97M-V": 145.8, "PBE0-D3(BJ)": 107.6, "r²SCAN-D4": 74.1, "LC-ωPBE-D3(BJ)": 160.2, "ωB97M-V in C-PCM": 158.2}, {"member": "SiH(GeH₃)₂–H", "note": "Oxidation in one step. Its zero leaves out the coming together of HSO₅⁻ and H₃O⁺ from a dilute bath, whose free energy is +20 kJ/mol by ωB97M-V at 1 mol/L, from three waters round each. Its record lists a doubt.", "ωB97M-V": 139.3, "PBE0-D3(BJ)": 101.2, "r²SCAN-D4": 70.6, "LC-ωPBE-D3(BJ)": 152.2, "ωB97M-V in C-PCM": 166.2}, {"member": "Si(GeH₃)₃–H", "note": "Oxidation in one step. Its zero leaves out the coming together of HSO₅⁻ and H₃O⁺ from a dilute bath, whose free energy is +20 kJ/mol by ωB97M-V at 1 mol/L, from three waters round each. Its record lists a doubt.", "ωB97M-V": 135.8, "PBE0-D3(BJ)": 103.2, "r²SCAN-D4": 72.8, "LC-ωPBE-D3(BJ)": 150.4, "ωB97M-V in C-PCM": 155.4}], "agreement": {"margin": 4.0, "all methods": {"on_each_member's_sign": {"agree": 4, "disagree": 0}, "on_each_pair's_order": {"agree": 1, "disagree": 2, "too_close_to_tell": 3}}, "PBE0-D3(BJ) against ωB97M-V": {"on_each_member's_sign": {"agree": 4, "disagree": 0}, "on_each_pair's_order": {"agree": 5, "disagree": 0, "too_close_to_tell": 1}, "mean_difference": -35.2, "mean_absolute_difference_as_percent_of_the_mean_size": 24.5, "mean_absolute_difference_in_changes_between_members_as_percent_of_their_mean_size": 40.9}, "r²SCAN-D4 against ωB97M-V": {"on_each_member's_sign": {"agree": 4, "disagree": 0}, "on_each_pair's_order": {"agree": 3, "disagree": 0, "too_close_to_tell": 3}, "mean_difference": -67.4, "mean_absolute_difference_as_percent_of_the_mean_size": 46.9, "mean_absolute_difference_in_changes_between_members_as_percent_of_their_mean_size": 47.1}, "LC-ωPBE-D3(BJ) against ωB97M-V": {"on_each_member's_sign": {"agree": 4, "disagree": 0}, "on_each_pair's_order": {"agree": 5, "disagree": 0, "too_close_to_tell": 1}, "mean_difference": 15.6, "mean_absolute_difference_as_percent_of_the_mean_size": 10.9, "mean_absolute_difference_in_changes_between_members_as_percent_of_their_mean_size": 37.6}, "ωB97M-V in C-PCM against ωB97M-V": {"on_each_member's_sign": {"agree": 4, "disagree": 0}, "on_each_pair's_order": {"agree": 1, "disagree": 2, "too_close_to_tell": 3}, "mean_difference": 16.3, "mean_absolute_difference_as_percent_of_the_mean_size": 11.3, "mean_absolute_difference_in_changes_between_members_as_percent_of_their_mean_size": 113.4}}}, {"quantity": "the path's highest free energy above the separate reactants at 25 °C, in kJ/mol", "methods_and_checks": ["Each cluster is a free molecule, whose name gives the bond that breaks after a dash, or as atoms 1 and 2 of its SMILES, and one step's rate isn't a film's etch rate. The functionals' values are def2-TZVPD single points by PySCF 2.15.1, in SMD water unless another continuum is named, on B3LYP-D4's structures, which a learned potential proposed, and with B3LYP-D4's vibrations. Any CCSD(T) is Psi4 1.11's DLPNO, with MP2's correction to the basis limit and ωB97M-V's solvation. The separate reactants are the cluster alone, and the etchant with its waters, each at 1 mol/L but for water, which is pure. Every method's barrier is along the path whose top is the lowest found by ωB97M-V, though it may start from a minimum beside that path, and every method's highest free energy is on that same path, which needn't be the lowest by the other methods. These calculations missed their check against measurements. ωB97M-V's barriers are 13 kJ/mol (17%) off on average for molecules in water, and order 49 of 53 clearly different pairs rightly, but its differences are about as far off as the measured ones are large. Against films' etch rates it's 27 kJ/mol (30%) off for Si, Ge and their compounds, and 44 (54%) too low for metals' oxides. It orders only 24 of 35 clear pairs of films rightly, and wrongly makes nitride faster than silica in dilute HF, and Ge slower than Si in H₂O₂.", "In our oxidations by peroxides, ωB97M-V is on average 14 kJ/mol (about 12% of the barrier) above CCSD(T) at 100 highest saddles whose O–O is over 1.7 Å, by up to 49, but on average level with it at 292 shorter ones. So a barrier with a long O–O is probably too high, and its choice between two mechanisms with unlike O–O lengths is unreliable.", "The products' complex is the lowest oxidised form that was found, which may lie further steps beyond the last saddle.", "The etchant's parts start together, and the cost of bringing them together from a dilute bath is left out."], "members": [{"member": "SiH₃–H", "ωB97M-V": 154.0, "PBE0-D3(BJ)": 122.3, "r²SCAN-D4": 88.0, "LC-ωPBE-D3(BJ)": 174.5, "CCSD(T)": 126.2, "ωB97M-V in C-PCM": 160.2}, {"member": "SiH₂(GeH₃)–H", "ωB97M-V": 145.8, "PBE0-D3(BJ)": 107.6, "r²SCAN-D4": 74.1, "LC-ωPBE-D3(BJ)": 160.2, "ωB97M-V in C-PCM": 158.2}, {"member": "SiH(GeH₃)₂–H", "ωB97M-V": 139.3, "PBE0-D3(BJ)": 101.2, "r²SCAN-D4": 70.6, "LC-ωPBE-D3(BJ)": 152.2, "ωB97M-V in C-PCM": 166.2}, {"member": "Si(GeH₃)₃–H", "ωB97M-V": 135.8, "PBE0-D3(BJ)": 103.2, "r²SCAN-D4": 72.8, "LC-ωPBE-D3(BJ)": 150.4, "ωB97M-V in C-PCM": 155.4}], "agreement": {"margin": 4.0, "all methods": {"on_each_member's_sign": {"agree": 4, "disagree": 0}, "on_each_pair's_order": {"agree": 1, "disagree": 2, "too_close_to_tell": 3}}, "PBE0-D3(BJ) against ωB97M-V": {"on_each_member's_sign": {"agree": 4, "disagree": 0}, "on_each_pair's_order": {"agree": 5, "disagree": 0, "too_close_to_tell": 1}, "mean_difference": -35.2, "mean_absolute_difference_as_percent_of_the_mean_size": 24.5, "mean_absolute_difference_in_changes_between_members_as_percent_of_their_mean_size": 40.9}, "r²SCAN-D4 against ωB97M-V": {"on_each_member's_sign": {"agree": 4, "disagree": 0}, "on_each_pair's_order": {"agree": 3, "disagree": 0, "too_close_to_tell": 3}, "mean_difference": -67.4, "mean_absolute_difference_as_percent_of_the_mean_size": 46.9, "mean_absolute_difference_in_changes_between_members_as_percent_of_their_mean_size": 47.1}, "LC-ωPBE-D3(BJ) against ωB97M-V": {"on_each_member's_sign": {"agree": 4, "disagree": 0}, "on_each_pair's_order": {"agree": 5, "disagree": 0, "too_close_to_tell": 1}, "mean_difference": 15.6, "mean_absolute_difference_as_percent_of_the_mean_size": 10.9, "mean_absolute_difference_in_changes_between_members_as_percent_of_their_mean_size": 37.6}, "ωB97M-V in C-PCM against ωB97M-V": {"on_each_member's_sign": {"agree": 4, "disagree": 0}, "on_each_pair's_order": {"agree": 1, "disagree": 2, "too_close_to_tell": 3}, "mean_difference": 16.3, "mean_absolute_difference_as_percent_of_the_mean_size": 11.3, "mean_absolute_difference_in_changes_between_members_as_percent_of_their_mean_size": 113.4}}}, {"quantity": "the free energy of the whole reaction with the neutral reagent, between separate molecules with no explicit water at 25 °C, in kJ/mol", "methods_and_checks": ["Each cluster is a free molecule, whose name gives the bond that breaks after a dash, or as atoms 1 and 2 of its SMILES, and one step's rate isn't a film's etch rate. The functionals' values are def2-TZVPD single points by PySCF 2.15.1, in SMD water unless another continuum is named, on B3LYP-D4's structures, which a learned potential proposed, and with B3LYP-D4's vibrations. Any CCSD(T) is Psi4 1.11's DLPNO, with MP2's correction to the basis limit and ωB97M-V's solvation. The separate reactants are the cluster alone, and the etchant with its waters, each at 1 mol/L but for water, which is pure.", "Against eight measured equilibria, ωB97M-V's net reactions are 28 kJ/mol (109%) too favourable for the four in which HF replaces a borate's OH, and 6 (47%) off on average for the rest."], "members": [{"member": "SiH₃–H", "ωB97M-V": -434.8, "PBE0-D3(BJ)": -428.2, "r²SCAN-D4": -422.7, "LC-ωPBE-D3(BJ)": -438.7, "CCSD(T)": -444.8, "ωB97M-V in C-PCM": -431.3}, {"member": "SiH₂(GeH₃)–H", "ωB97M-V": -429.4, "PBE0-D3(BJ)": -422.9, "r²SCAN-D4": -417.7, "LC-ωPBE-D3(BJ)": -433.4, "CCSD(T)": -438.9, "ωB97M-V in C-PCM": -426.0}, {"member": "SiH(GeH₃)₂–H", "ωB97M-V": -423.8, "PBE0-D3(BJ)": -417.5, "r²SCAN-D4": -412.7, "LC-ωPBE-D3(BJ)": -427.7, "CCSD(T)": -432.8, "ωB97M-V in C-PCM": -420.4}, {"member": "Si(GeH₃)₃–H", "ωB97M-V": -419.1, "PBE0-D3(BJ)": -412.2, "r²SCAN-D4": -407.7, "LC-ωPBE-D3(BJ)": -422.7, "CCSD(T)": -427.7, "ωB97M-V in C-PCM": -415.7}], "agreement": {"margin": 4.0, "all methods": {"on_each_member's_sign": {"agree": 4, "disagree": 0}, "on_each_pair's_order": {"agree": 6, "disagree": 0}}, "PBE0-D3(BJ) against ωB97M-V": {"on_each_member's_sign": {"agree": 4, "disagree": 0}, "on_each_pair's_order": {"agree": 6, "disagree": 0}, "mean_difference": 6.58, "mean_absolute_difference_as_percent_of_the_mean_size": 1.5, "mean_absolute_difference_in_changes_between_members_as_percent_of_their_mean_size": 3.6}, "r²SCAN-D4 against ωB97M-V": {"on_each_member's_sign": {"agree": 4, "disagree": 0}, "on_each_pair's_order": {"agree": 6, "disagree": 0}, "mean_difference": 11.6, "mean_absolute_difference_as_percent_of_the_mean_size": 2.7, "mean_absolute_difference_in_changes_between_members_as_percent_of_their_mean_size": 6.3}, "LC-ωPBE-D3(BJ) against ωB97M-V": {"on_each_member's_sign": {"agree": 4, "disagree": 0}, "on_each_pair's_order": {"agree": 6, "disagree": 0}, "mean_difference": -3.85, "mean_absolute_difference_as_percent_of_the_mean_size": 0.9, "mean_absolute_difference_in_changes_between_members_as_percent_of_their_mean_size": 2.3}, "CCSD(T) against ωB97M-V": {"on_each_member's_sign": {"agree": 4, "disagree": 0}, "on_each_pair's_order": {"agree": 6, "disagree": 0}, "mean_difference": -9.27, "mean_absolute_difference_as_percent_of_the_mean_size": 2.2, "mean_absolute_difference_in_changes_between_members_as_percent_of_their_mean_size": 8.9}, "ωB97M-V in C-PCM against ωB97M-V": {"on_each_member's_sign": {"agree": 4, "disagree": 0}, "on_each_pair's_order": {"agree": 6, "disagree": 0}, "mean_difference": 3.43, "mean_absolute_difference_as_percent_of_the_mean_size": 0.8, "mean_absolute_difference_in_changes_between_members_as_percent_of_their_mean_size": 0.6}}}]}